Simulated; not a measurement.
{"formula": "Ni2CoSi", "space_group": "P2_1/m", "property": "Bader charges", "method": {"name": "r²SCAN, with Bader's analysis of the density", "program": "our DFT code", "known_error": "In our tests on over 100 crystals, our DFT code's and VASP's mean charges of an element differed by 0.01 e in the median, and by about 0.3 e at most, in perchlorates, where our DFT code's match a calculation with all the electrons."}, "notes": ["Sites are numbered by element in the order of the structure's list, and are given only where an element's atoms differ by 0.05 e or more.", "A Bader charge is not an oxidation state: in a salt it's usually smaller, and in an alloy it also counts how the atoms share the space.", "Our own script averages the atoms' charges, and gives any maximum of the density on a bond between two like atoms of a non-metal or metalloid to those atoms.", "Electrons between the atoms, as in an electride, count as an atom's unless the density has a maximum there.", "The remaining notes are on the crystal's structure and ground state.", "r²SCAN puts the magnetic metals Cr, Fe and Co too low in energy beside many of their compounds, so one that has been made can seem unstable, most of all where that element is among its competing phases.", "A non-collinear magnetic order, of which none was calculated, may be lower.", "r²SCAN can give a metal moments that are too large, or that the real one lacks, and can choose the wrong order."], "caution": "The crystal's structure or ground state is in some doubt; see the notes after the results.", "structure": {"cell": {"a": 4.864, "b": 3.659, "c": 4.877, "beta": 101.93}, "sites": [["Ni", "2e", 0.1007, 0.25, 0.3309], ["Ni", "2e", 0.6111, 0.25, 0.3866], ["Co", "2e", 0.6715, 0.25, 0.8956], ["Si", "2e", 0.1779, 0.25, 0.8244]], "relaxed_in": "r²SCAN", "starting_structure": "a calculated one from the Alexandria database"}, "values": {"mean_charges_e": {"Ni": -0.16, "Co": -0.12, "Si": 0.45}, "charges_of_unlike_sites_e": {"Ni1": -0.28, "Ni2": -0.05}, "mean_basin_volumes_Å3": {"Ni": 10.6, "Co": 10.7, "Si": 10.6}}, "ground_state": {"method": "r²SCAN", "program": "our DFT code", "energy_above_hull_meV_per_atom": 108, "magnetic_order": "ferromagnetic", "kind_of_order_is_decided_in_this_method": false}, "notes_on_the_results": {"notes": ["The remaining notes are on the crystal's structure and ground state.", "Another structure of this formula, one from Alexandria in space group P4/mmm, lies 38 meV per atom below the crystal.", "The magnetic order is undecided, since the lowest states are too close to rank with confidence."]}, "run_times": {"this_property": ["Our DFT code, r²SCAN single point with Bader charges (8 atoms, 1,024 k-points, spin-polarised): 2.0 min on 16 vCPUs (Intel Xeon)."]}}